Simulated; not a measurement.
{"material": "amorphous Ti₅₆Al₃₀Ge₁₄ oxide", "family": "optical oxide films and glasses", "design": {"base": "Ti", "second": "Ge", "second_percent": 14, "third": "Al", "third_percent": 30, "fourth": null, "fourth_percent": 0}, "nominal_atomic_percent": {"Al": 10.53, "Ge": 4.91, "O": 64.91, "Ti": 19.65}, "method": "One cell of this glass, which learned potentials quenched from the melt and DFT then relaxed. One cell's values scatter about the glass's. Springs kept the hot anions from pairing. So fast a quench leaves more disorder than a real glass has, and the composition may really crystallise or unmix. VASP then calculated the cells in r²SCAN+rVV10 at one k-point, without spin. A cell counts as relaxed if no force is over 0.15 eV/Å. A learned potential proposes how the ions follow a strain or a field, and directions in which it slides are pinned. That can leave one cell's modulus a fifth too high. The moduli are Voigt's averages, an upper bound. Neighbours are counted within 1.32 times the cation's usual distance to its three nearest anions, and their means are over the cations. The mean bond length averages each kind of bond's median. The formation energy is from the elements' crystals and molecules, whose runs had their own cutoff and k-meshes, with no correction. The electrons' responses are plain r²SCAN's. The spectrum is of independent electrons on a finer mesh, with the empty bands raised by HSE06's shift. Tauc's line is fitted where α is 30,000 to 200,000 per cm, and no gap is given where it ends well below the cells' lowest transitions. The index is at 633 nm, from ε∞ in a finite field, with that spectrum's dispersion.", "check_against_measurements": {"summary": "Against measurements on dense films and bulk glasses of oxides and oxynitrides, this method's mean error, and its root-mean-square error in a change, were: density 1% low and 5% (45 cases); Young's modulus 18% low and 21% (29 cases); index 1% high and 3% (34 cases); dielectric constant κ 3% low and 37% (76 cases); Tauc gap 13% low and 23% (31 cases, and 1 with no value). Over amorphous materials of all sorts, they were 1% high and 2% for 50 bond lengths, and 1% high and 13% for 53 coordination numbers. No formation energy or thermal conductivity was compared.", "properties": {"density": {"bar": "met", "least_change_taken_as_resolved": "12%"}, "Young's modulus": {"bar": "missed, with an error in a change of 21% (23% among films), against a bar of 11% and 64% for predicting no change", "least_change_taken_as_resolved": "26%"}, "refractive index": {"bar": "missed, with an error in a change of 4.1% among films, against a bar of 3.5% and 19% for predicting no change", "least_change_taken_as_resolved": "7%"}, "dielectric constant κ": {"bar": "missed, with an error in a change of 37% (45% among films), against a bar of 15% and 90% for predicting no change", "least_change_taken_as_resolved": "57%"}, "Tauc gap": {"bar": "missed, with an error in a change of 23%, against a bar of 9% and 39% for predicting no change", "least_change_taken_as_resolved": "26%"}, "mean bond length": {"bar": "missed, with an error in a change of 2.7% among films, against a bar of 2% and 22% for predicting no change", "least_change_taken_as_resolved": "4%"}, "mean coordination number": {"bar": "missed, with an error in a change of 13% (15% among films), against a bar of 10% and 69% for predicting no change", "least_change_taken_as_resolved": "17%"}}}, "atoms_in_the_cell": {"Al": 10, "Ge": 5, "O": 63, "Ti": 19}, "density_g_per_cm3": 4.033, "mean_coordination": 5.265, "mean_bond_length_angstrom": 1.899, "formation_energy_ev_per_atom": -3.013, "failures": ["It gave no elastic constants. They came out unstable, which this method's noise can cause."], "structure_from_the_learned_potential": {"cubic_cell_side_angstrom": 10.157, "positions_angstrom": {"Al": [[6.439, 8.153, 4.268], [3.869, 4.587, 7.289], [8.148, 7.228, 1.754], [8.125, 1.202, 7.32], [1.241, 2.04, 1.867], [8.675, 4.08, 2.354], [3.547, 2.991, 4.397], [9.329, 2.396, 9.535], [6.758, 6.212, 6.763], [8.703, 8.13, 7.629]], "Ge": [[10.097, 9.812, 0.789], [9.215, 6.706, 4.693], [1.182, 4.343, 5.518], [3.336, 9.257, 4.974], [5.031, 5.389, 4.165]], "O": [[5.937, 6.641, 5.152], [3.049, 9.769, 8.071], [2.565, 7.743, 0.867], [0.114, 8.159, 4.364], [6.42, 0.306, 0.26], [7.055, 4.434, 6.281], [2.734, 8.683, 3.437], [6.0, 4.647, 9.971], [8.951, 0.769, 0.062], [1.008, 6.617, 2.61], [2.365, 7.212, 8.527], [0.156, 8.747, 7.093], [3.206, 4.546, 9.068], [7.106, 7.385, 0.375], [9.461, 7.194, 8.983], [8.337, 7.002, 6.206], [5.719, 8.237, 2.662], [7.639, 3.052, 3.417], [9.891, 0.713, 4.881], [8.24, 0.58, 2.577], [0.65, 0.448, 2.2], [5.085, 9.33, 5.04], [5.75, 0.967, 2.883], [4.554, 6.37, 0.697], [3.674, 1.191, 9.915], [2.785, 7.761, 5.834], [2.046, 4.852, 4.001], [9.86, 1.475, 7.598], [7.405, 1.8, 5.803], [9.871, 3.355, 5.783], [6.786, 7.678, 7.948], [7.956, 9.738, 7.916], [4.818, 8.355, 9.377], [8.367, 3.043, 0.861], [3.777, 6.534, 3.519], [2.198, 0.099, 5.839], [7.489, 9.541, 4.742], [7.653, 2.467, 8.519], [9.904, 3.974, 8.704], [5.26, 5.652, 7.709], [1.96, 2.678, 5.146], [7.666, 5.424, 8.505], [1.216, 9.57, 9.792], [1.008, 2.441, 0.112], [7.986, 7.45, 3.513], [4.655, 3.808, 3.297], [2.21, 2.186, 7.771], [4.843, 3.063, 7.79], [6.14, 5.477, 2.625], [5.531, 2.672, 1.099], [4.54, 1.705, 5.143], [4.166, 4.486, 5.51], [3.906, 9.672, 1.444], [0.307, 3.47, 2.457], [3.053, 4.65, 1.482], [8.848, 5.072, 4.028], [9.33, 8.534, 1.671], [8.813, 5.603, 1.331], [2.919, 2.044, 2.555], [2.026, 4.623, 7.044], [0.621, 6.099, 5.488], [5.486, 0.466, 7.743], [1.046, 5.363, 0.155]], "Ti": [[0.822, 1.433, 6.112], [1.416, 4.937, 2.118], [2.698, 6.191, 9.98], [6.253, 9.461, 8.855], [6.478, 3.881, 8.318], [8.115, 3.492, 5.117], [7.31, 1.478, 1.364], [4.368, 1.333, 1.627], [3.054, 9.258, 9.935], [5.952, 6.612, 9.454], [4.105, 7.858, 2.127], [5.035, 4.537, 1.483], [9.141, 9.646, 3.737], [9.241, 5.59, 9.577], [1.851, 8.523, 7.319], [3.887, 1.385, 8.145], [1.887, 6.931, 4.154], [6.048, 0.893, 4.684], [1.608, 3.586, 8.84]]}}, "structure_relaxed_by_dft": {"cubic_cell_side_angstrom": 10.164, "positions_angstrom": {"Al": [[6.446, 8.153, 4.267], [3.874, 4.613, 7.338], [8.136, 7.23, 1.761], [8.149, 1.19, 7.321], [1.218, 2.026, 1.837], [8.684, 4.08, 2.363], [3.679, 2.991, 4.591], [9.337, 2.393, 9.536], [6.739, 6.225, 6.759], [8.707, 8.126, 7.63]], "Ge": [[10.083, 9.807, 0.78], [9.209, 6.719, 4.701], [1.192, 4.377, 5.528], [3.347, 9.281, 4.977], [5.008, 5.402, 4.161]], "O": [[5.934, 6.638, 5.147], [3.047, 9.761, 8.047], [2.596, 7.745, 0.853], [0.111, 8.176, 4.336], [6.392, 0.303, 0.281], [7.073, 4.437, 6.313], [2.737, 8.726, 3.427], [5.963, 4.643, 9.964], [8.933, 0.765, 0.059], [1.024, 6.656, 2.557], [2.353, 7.223, 8.54], [0.146, 8.738, 7.076], [3.204, 4.545, 9.09], [7.103, 7.399, 0.379], [9.462, 7.197, 8.992], [8.324, 7.009, 6.214], [5.738, 8.238, 2.652], [7.647, 3.049, 3.43], [9.909, 0.744, 4.873], [8.199, 0.582, 2.595], [0.579, 0.452, 2.225], [5.103, 9.309, 5.049], [5.703, 0.965, 2.924], [4.566, 6.368, 0.713], [3.723, 1.191, 9.854], [2.773, 7.772, 5.819], [2.017, 4.934, 4.009], [9.88, 1.474, 7.6], [7.447, 1.798, 5.805], [9.908, 3.354, 5.789], [6.799, 7.672, 7.962], [7.974, 9.736, 7.923], [4.824, 8.355, 9.352], [8.379, 3.039, 0.868], [3.766, 6.565, 3.529], [2.196, 0.127, 5.826], [7.497, 9.541, 4.742], [7.665, 2.453, 8.525], [9.908, 3.981, 8.707], [5.26, 5.682, 7.725], [2.01, 2.717, 5.13], [7.662, 5.414, 8.545], [1.23, 9.59, 9.82], [0.977, 2.424, 0.089], [7.977, 7.421, 3.517], [4.581, 3.805, 3.326], [2.212, 2.197, 7.761], [4.851, 3.081, 7.796], [6.134, 5.44, 2.637], [5.569, 2.675, 1.134], [4.583, 1.65, 5.272], [4.191, 4.507, 5.563], [3.919, 9.659, 1.4], [0.307, 3.464, 2.458], [3.046, 4.671, 1.48], [8.868, 5.061, 4.041], [9.31, 8.538, 1.672], [8.803, 5.606, 1.343], [2.905, 1.983, 2.395], [2.039, 4.65, 7.061], [0.604, 6.134, 5.51], [5.521, 0.461, 7.756], [1.034, 5.368, 0.161]], "Ti": [[0.844, 1.472, 6.115], [1.423, 4.94, 2.15], [2.681, 6.188, 10.004], [6.277, 9.458, 8.872], [6.494, 3.866, 8.32], [8.13, 3.5, 5.12], [7.3, 1.487, 1.356], [4.37, 1.307, 1.575], [3.067, 9.252, 9.909], [5.949, 6.609, 9.469], [4.114, 7.867, 2.133], [5.032, 4.518, 1.483], [9.195, 9.704, 3.711], [9.242, 5.593, 9.594], [1.844, 8.504, 7.308], [3.902, 1.36, 8.081], [1.839, 6.98, 4.136], [6.104, 0.854, 4.685], [1.604, 3.591, 8.839]]}}, "run_times": ["melt and quench on the learned potential PET-MAD-S 1.6 (with VASP's single points, to correct its pressure), 6 runs (97 to 102 atoms): 7,670 to 9,325 s each on 4 vCPUs (AMD EPYC).", "r²SCAN+rVV10 relaxation in VASP, 6 runs (97 to 102 atoms): 882 to 4,997 s each on 16 vCPUs (AMD EPYC, Intel Xeon).", "r²SCAN response to a field in VASP, 4 runs (97 to 102 atoms): 1,135 to 1,850 s each on 16 vCPUs (AMD EPYC).", "r²SCAN+rVV10 force constants in VASP, 4 runs (97 to 102 atoms): 795 to 1,663 s each on 16 vCPUs (AMD EPYC, Intel Xeon).", "r²SCAN+rVV10 elastic constants in VASP, 5 runs (97 to 102 atoms): 1,374 to 4,908 s each on 16 vCPUs (AMD EPYC, Intel Xeon).", "HSE06 levels in VASP, 4 runs (97 to 102 atoms): 224 to 313 s each on 16 vCPUs (AMD EPYC).", "r²SCAN optical spectrum in VASP, 4 runs (97 to 102 atoms): 551 to 795 s each on 16 vCPUs (AMD EPYC, Intel Xeon).", "r²SCAN+rVV10 elastic constants in VASP, with no result: 8,030 s on 16 vCPUs (AMD EPYC)."]}